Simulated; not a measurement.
{"formula": "CsCuC2", "space_group": "P4_2/mmc", "property": "phonon spectrum", "method": {"name": "harmonic phonons by finite displacements in r²SCAN", "program": "The DFT code for the forces and phonopy 4.13 for the interpolation, with our own scripts for the force constants and sums", "known_error": "In our tests of r²SCAN on insulators without moments, the highest optical frequency at Γ, without any longitudinal shift, was typically 1.3% from the measured one (91 crystals) and the entropy at 298 K 1.2% (62), with nine in ten within about 6 and 4%, but one soft polar mode was 30% too low."}, "notes": ["The force constants are from frozen waves at 8 distinct wavevectors, on a superlattice that is at least 13 Å across.", "The LO–TO splitting is from Born charges and ε∞ found by perturbation theory with r²SCAN.", "The sums over the modes are given whether or not the crystal survives to each temperature, and leave out anharmonicity and thermal expansion.", "An instability between the calculated wavevectors could be missed, as could a weak one to a uniform strain.", "The Debye temperature is that of a Debye spectrum with the same mean frequency, and can lie far from the usual one, which rests on the sound waves.", "The dispersion's lines are in the reciprocal axes of the conventional cell, and run from Γ up to the wave that doubles the primitive cell. A point with * is interpolated, which is least sure for the lowest branches, and can make a real mode imaginary. At ζ = 0 the longitudinal modes have their shift for that direction.", "A negative frequency is an imaginary one.", "The remaining notes are on the crystal's structure and ground state.", "In an intermetallic compound, boride, carbide or silicide of a transition metal, the gap in r²SCAN can be too wide as well as too narrow."], "caution": "Some of these results are doubtful; see the notes after them.", "structure": {"cell": {"a": 4.906, "c": 9.311}, "sites": [["Cs", "2e", 0, 0, 0.25], ["Cu", "2b", 0.5, 0.5, 0], ["C", "4k", 0.1271, 0.5, 0.5]], "relaxed_in": "r²SCAN", "starting_structure": "a calculated one from the Materials Cloud three-dimensional crystals database, as copied in the data set Massive Atomic Diversity"}, "values": {"has_imaginary_modes": null, "highest_frequency_cm-1": 1982, "optical_frequencies_at_gamma_cm-1": [29, 29, 45, 45, 74, 79, 81, 81, 83, 296, 302, 302, 314, 346, 346, 349, 350, 662, 662, 1982, 1982], "frequencies_at_zone_boundary_cm-1": {"Z": [11, 11, 24, 24, 43, 43, 47, 47, 81, 81, 96, 96, 302, 302, 316, 316, 347, 347, 350, 350, 662, 662, 1982, 1982], "X": [26, 26, 27, 44, 46, 52, 64, 66, 71, 77, 86, 170, 174, 298, 313, 335, 347, 350, 447, 449, 633, 662, 1964, 1982], "R": [26, 26, 32, 36, 44, 58, 63, 67, 71, 78, 82, 170, 174, 299, 312, 335, 347, 350, 447, 449, 633, 662, 1964, 1982], "A": [40, 40, 55, 55, 55, 55, 66, 66, 68, 68, 164, 164, 183, 183, 335, 335, 447, 447, 451, 451, 633, 633, 1962, 1962], "M": [41, 41, 50, 54, 54, 54, 63, 68, 68, 68, 163, 163, 173, 194, 335, 335, 446, 447, 451, 451, 632, 633, 1962, 1962]}, "dispersion_cm-1": {"(ζ, 0, 0)": {"ζ = 0": [0, 0, 0, 29, 36, 45, 45, 74, 79, 81, 83, 91, 296, 302, 309, 314, 346, 346, 349, 350, 662, 663, 1982, 1982], "ζ = 1/8*": [-1, 8, 24, 26, 45, 46, 73, 76, 80, 82, 89, 128, 265, 267, 305, 310, 347, 350, 379, 381, 660, 662, 1979, 1982], "ζ = 1/4*": [9, 17, 23, 38, 44, 46, 70, 71, 77, 79, 88, 218, 220, 232, 302, 311, 347, 350, 416, 418, 652, 662, 1972, 1982], "ζ = 3/8*": [20, 25, 25, 44, 44, 49, 65, 70, 73, 77, 87, 183, 186, 299, 307, 312, 347, 350, 439, 441, 640, 662, 1966, 1982], "ζ = 1/2": [26, 26, 27, 44, 46, 52, 64, 66, 71, 77, 86, 170, 174, 298, 313, 335, 347, 350, 447, 449, 633, 662, 1964, 1982]}, "(ζ, ζ, 0)": {"ζ = 0": [0, 0, 0, 29, 36, 45, 45, 74, 79, 81, 83, 91, 296, 302, 309, 314, 346, 346, 349, 350, 662, 663, 1982, 1982], "ζ = 1/8*": [10, 20, 26, 44, 47, 72, 72, 81, 83, 86, 125, 127, 261, 266, 273, 273, 377, 380, 381, 383, 659, 660, 1978, 1979], "ζ = 1/4": [23, 29, 39, 43, 51, 62, 70, 76, 79, 81, 213, 219, 221, 230, 231, 232, 414, 417, 419, 420, 650, 651, 1971, 1972], "ζ = 3/8*": [35, 37, 39, 53, 54, 57, 68, 70, 70, 75, 177, 180, 185, 203, 306, 307, 438, 440, 442, 443, 638, 639, 1964, 1965], "ζ = 1/2": [41, 41, 50, 54, 54, 54, 63, 68, 68, 68, 163, 163, 173, 194, 335, 335, 446, 447, 451, 451, 632, 633, 1962, 1962]}, "(0, 0, ζ)": {"ζ = 0": [0, 0, 0, 29, 29, 45, 45, 74, 79, 81, 81, 102, 302, 302, 314, 319, 346, 346, 349, 350, 662, 662, 1982, 1982], "ζ = 1/8*": [4, 4, 11, 28, 28, 45, 45, 69, 81, 81, 83, 101, 302, 302, 314, 319, 346, 346, 349, 350, 662, 662, 1982, 1982], "ζ = 1/4*": [7, 7, 23, 27, 27, 46, 46, 61, 81, 81, 88, 100, 302, 302, 315, 318, 347, 347, 349, 350, 662, 662, 1982, 1982], "ζ = 3/8*": [10, 10, 25, 25, 33, 47, 47, 53, 81, 81, 92, 98, 302, 302, 316, 317, 347, 347, 349, 350, 662, 662, 1982, 1982], "ζ = 1/2": [11, 11, 24, 24, 43, 43, 47, 47, 81, 81, 96, 96, 302, 302, 316, 316, 347, 347, 350, 350, 662, 662, 1982, 1982]}}, "density_of_states": {"bin_width_cm-1": 100, "percent_of_modes": [43, 8, 12, 10, 10, 0, 8, 0, 0, 0, 0, 0, 0, 0, 0, 0, 0, 0, 0, 8]}, "mean_frequency_cm-1": 366, "mean_frequency_by_element_cm-1": {"Cs": 50, "Cu": 164, "C": 624}, "debye_temperature_of_the_mean_frequency_K": 701, "widest_gap_cm-1": 1299, "branch_groups": [{"branches": 16, "range_cm-1": [0, 335], "kinetic_energy_percent": {"Cs": 37, "Cu": 34, "C": 28}}, {"branches": 4, "range_cm-1": [346, 451], "kinetic_energy_percent": {"C": 94}}, {"branches": 2, "range_cm-1": [632, 663], "kinetic_energy_percent": {"C": 85, "Cu": 15}}, {"branches": 2, "range_cm-1": [1962, 1982], "kinetic_energy_percent": {"C": 100}}], "zero_point_energy_meV_per_atom": 68.0, "vibrational_free_energy_meV_per_atom": {"50 K": 66, "100 K": 60, "200 K": 38, "298 K": 7, "600 K": -125, "1000 K": -354}, "vibrational_entropy_J_per_K_mol_atoms": {"50 K": 8.0, "100 K": 15.7, "200 K": 26.4, "298 K": 34.0, "600 K": 48.8, "1000 K": 60.6}, "isochoric_heat_capacity_J_per_K_mol_atoms": {"50 K": 9.1, "100 K": 13.1, "200 K": 17.8, "298 K": 20.0, "600 K": 22.4, "1000 K": 23.6}, "isochoric_specific_heat_at_298_K_J_per_g_K": 0.362, "mean_on_site_force_constant_N_per_m": {"Cs": 24, "Cu": 197, "C": 550}, "rms_displacement_along_one_axis_at_298_K_Å": null, "rms_displacement_along_one_axis_at_0_K_Å": null, "rms_displacement_by_axis_at_298_K_Å": null}, "measured": ["Measured: highest zone-centre phonon 1945 cm⁻¹ (powder, Raman)."], "ground_state": {"method": "r²SCAN", "program": "dft", "energy_above_hull_meV_per_atom": 265, "magnetic_order": "none"}, "notes_on_the_results": {"notes": ["The optical frequencies at Γ are without the shift of the longitudinal modes, which takes none above the highest.", "The zone's boundary is listed only where a wave doubles the cell. The softest mode there has 74% of its kinetic energy on Cs and 19% on Cu, and moves the atoms mostly perpendicular to c. Cs moves furthest.", "A mode at Γ or on the zone's boundary is too soft, beside the calculation's noise, to be sure of its frequency or that it's real, so the displacements are unsettled and may be far off, and the sums at 50 to 200 K are less sure than the rest."]}, "run_times": {"this_property": ["r²SCAN single point, 7 runs (8 atoms, 128 k-points): 7 to 15 s each on 4 vCPUs (AMD EPYC), summing to 97 s.", "r²SCAN single point, 23 runs: from 16 s (16 atoms, 64 k-points) to 67 s (32 atoms, 32 k-points) on 16 vCPUs (Intel Xeon), summing to 10 min.", "r²SCAN DFPT permittivity and Born charges with their ground state (8 atoms, 64 k-points, 216-point k-mesh for the density and further k-points of its own for the field's response): 35 s on 4 vCPUs (AMD EPYC).", "phonopy, phonon spectrum and thermal properties from given force constants (8 atoms): 3 s on 4 vCPUs (AMD EPYC).", "phonopy, phonon density of states from given force constants (8 atoms): 2 s on 4 vCPUs (AMD EPYC).", "phonopy, phonon dispersion from given force constants (8 atoms): 2 s on 4 vCPUs (AMD EPYC).", "Together these used 2.9 vCPU-hours."]}}